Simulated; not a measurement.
{"series": "XPS lines: Interstitial O, in a stack of orthorhombic Hf₀.₅Zr₀.₅O₂ between TiN(111) electrodes with 5.6 more O per nm², by its depth", "what_changes": "its depth. The atom with the hole differs too, as each member says", "about": "These values are gathered from the members' own records, and the series may have further members that aren't given here. A pair of members is compared in the methods that have both. The methods disagree on it if two put it in opposite orders, each by more than any stated margin, and it's otherwise too close to tell if one is within that margin. Signs are counted likewise. A percentage is null where the mean size is within the margin. Agreement between methods doesn't show that they're right.", "quantities": [{"quantity": "the added atom's O 1s binding energy from the Fermi level, in eV", "methods_and_checks": ["XPS binding energies by ΔSCF in VASP 6.6.1, with plane waves to 420 eV and PAW potentials, in the meta-GGA r²SCAN, the meta-GGA LAK and the GGA PBEsol, each self-consistent. A binding energy is the total energy with one core electron taken from one atom, less the ground state's, with the atoms held. The valence electrons relax about the hole. The hole is spherical and has no spin, and the other core electrons are frozen, so there are no multiplets, spin–orbit splittings, satellites or widths. The structures were relaxed beforehand in our DFT code's r²SCAN. The runs have the one k-point (¼, ¼, 0), 0.2 eV of Gaussian smearing and no spin. The electron goes to the Fermi level, so the cell stays neutral. The hole's periodic images are removed by this study's own model of a Gaussian charge between grounded plates, with the oxide's calculated optical permittivity. The metal's electrons screen the hole, partly on its own atom, whose gain is counted in the bands within about 1 eV of the Fermi level. Holes are made only in the metal and within about 5.5 Å of it, since in so small a cell a further one and its images can pull the oxide's conduction band down to the Fermi level. The defect has the lowest form that a search found near its site, from starts that were built by rule or proposed by learned potentials. It's named as it was built, and its bonds show what it became. Only a few of the added and near atoms have a hole. Most near ones were picked for a bond to an added atom or for the largest change of their potential in our DFT code, so they aren't typical. The Fermi level sets its charge. Its own images are removed by that model too, with the static permittivity and a charge that is fitted to the far atoms' levels. Each binding energy is calculated as a difference from the same line in a gas, and put on an absolute scale by the measured O 1s at 539.9 eV in H₂O (as given in Huang, J. Chem. Theory Comput., 20, 7990, 2024). A shift uses no measured value. Against measurements, this study's HSE06 values (r²SCAN's at metals) were off on average by 0.32 eV (28.4%) in 55 shifts of atoms at interfaces or defects (with the right sign in 50 of the 51 of 0.3 eV or more), 0.33 eV (12.1%) in 16 shifts between layers (with the right sign in 16 of the 16 of 0.3 eV or more) and 0.42 eV (42% of a typical shift of 1 eV) in 38 lines counted from another element's or from a metal's Fermi level. Our marks are 25% with nine right signs in ten for each of the first two groups, and 0.5 eV for the third. By those, the first misses. Without GeO₂'s values, whose miss led us to change Ge's PAW file, the first group was 0.29 eV (26.6%) off, and the first misses. 49 more measured values have no calculated one. A measured peak's assignment to a bonding is itself often inferred, and some were measured on another shell, as Ga's and Ge's 3d. Of the shifts in the first two groups, O's 12 were 0.50 eV (32.1%) off. As a test of the frozen core, HSE06's shifts between gas molecules were set against all-electron ΔSCF in PySCF: O 1s was, on average over 15 shifts, 0.02 eV (1%) off. Each value is one atom's, in one small model, and atoms of one bonding differ by a few tenths of an eV in a glass. The core is frozen but for the hole."], "members": [{"member": "interstitial O, 2.6 Å into the electrode from the electrode's outer plane at interface 1: O375, added, with bonds to four Ti", "r²SCAN": 530.21, "LAK": 530.06, "PBEsol": 530.44}, {"member": "interstitial O, 1.2 Å outside the electrode's outer plane at interface 1: O375, added, with bonds to three Ti and one Hf", "note": "With the defect, O361 lies 2.9 Å from its own site in the clean stack; the added O375 has taken the site of O361; 9 bonds beyond the defect's own atoms have formed or broken, so the changes include a rearrangement of the stack.", "r²SCAN": 531.4, "LAK": 531.41, "PBEsol": 531.42}, {"member": "interstitial O, 1.5 Å into the orthorhombic Hf₀.₅Zr₀.₅O₂ from the electrode's outer plane at interface 2: O375, added, with bonds to two Ti and two Zr", "note": "With the defect, O371 lies 1.8 Å from its own site in the clean stack; the added O375 has taken the site of O371; 5 bonds beyond the defect's own atoms have formed or broken, so the changes include a rearrangement of the stack.", "r²SCAN": 530.52, "LAK": 530.47, "PBEsol": 530.61}], "agreement": {"margin": 0.1, "all methods": {"on_each_member's_sign": {"agree": 3, "disagree": 0}, "on_each_pair's_order": {"agree": 3, "disagree": 0}}, "LAK against r²SCAN": {"on_each_member's_sign": {"agree": 3, "disagree": 0}, "on_each_pair's_order": {"agree": 3, "disagree": 0}, "mean_difference": -0.0633, "mean_absolute_difference_as_percent_of_the_mean_size": 0.0, "mean_absolute_difference_in_changes_between_members_as_percent_of_their_mean_size": 13.4}, "PBEsol against r²SCAN": {"on_each_member's_sign": {"agree": 3, "disagree": 0}, "on_each_pair's_order": {"agree": 3, "disagree": 0}, "mean_difference": 0.113, "mean_absolute_difference_as_percent_of_the_mean_size": 0.0, "mean_absolute_difference_in_changes_between_members_as_percent_of_their_mean_size": 17.6}}}, {"quantity": "the change that the defect makes in an atom's Ti 2p binding energy, in eV", "methods_and_checks": ["XPS binding energies by ΔSCF in VASP 6.6.1, with plane waves to 420 eV and PAW potentials, in the meta-GGA r²SCAN, the meta-GGA LAK and the GGA PBEsol, each self-consistent. A binding energy is the total energy with one core electron taken from one atom, less the ground state's, with the atoms held. The valence electrons relax about the hole. The hole is spherical and has no spin, and the other core electrons are frozen, so there are no multiplets, spin–orbit splittings, satellites or widths. The structures were relaxed beforehand in our DFT code's r²SCAN. The runs have the one k-point (¼, ¼, 0), 0.2 eV of Gaussian smearing and no spin. The electron goes to the Fermi level, so the cell stays neutral. The hole's periodic images are removed by this study's own model of a Gaussian charge between grounded plates, with the oxide's calculated optical permittivity. The metal's electrons screen the hole, partly on its own atom, whose gain is counted in the bands within about 1 eV of the Fermi level. Holes are made only in the metal and within about 5.5 Å of it, since in so small a cell a further one and its images can pull the oxide's conduction band down to the Fermi level. The defect has the lowest form that a search found near its site, from starts that were built by rule or proposed by learned potentials. It's named as it was built, and its bonds show what it became. Only a few of the added and near atoms have a hole. Most near ones were picked for a bond to an added atom or for the largest change of their potential in our DFT code, so they aren't typical. The Fermi level sets its charge. Its own images are removed by that model too, with the static permittivity and a charge that is fitted to the far atoms' levels. Each binding energy is calculated as a difference from the same line in a gas, and put on an absolute scale by the measured Ti 2p₃/₂ at 465.4 eV in TiCl₄ (as given in Kahk, Faraday Discuss., 236, 364, 2022). A shift uses no measured value. Against measurements, this study's HSE06 values (r²SCAN's at metals) were off on average by 0.32 eV (28.4%) in 55 shifts of atoms at interfaces or defects (with the right sign in 50 of the 51 of 0.3 eV or more), 0.33 eV (12.1%) in 16 shifts between layers (with the right sign in 16 of the 16 of 0.3 eV or more) and 0.42 eV (42% of a typical shift of 1 eV) in 38 lines counted from another element's or from a metal's Fermi level. Our marks are 25% with nine right signs in ten for each of the first two groups, and 0.5 eV for the third. By those, the first misses. Without GeO₂'s values, whose miss led us to change Ge's PAW file, the first group was 0.29 eV (26.6%) off, and the first misses. 49 more measured values have no calculated one. A measured peak's assignment to a bonding is itself often inferred, and some were measured on another shell, as Ga's and Ge's 3d. As a test of the frozen core, HSE06's shifts between gas molecules were set against all-electron ΔSCF in PySCF: Ti 2p was, in one shift, 0.29 eV (7%) too large. Each value is one atom's, in one small model, and atoms of one bonding differ by a few tenths of an eV in a glass. The core is frozen but for the hole."], "members": [{"member": "interstitial O, 2.6 Å into the electrode from the electrode's outer plane at interface 1: Ti55, bonded to the added O, with bonds to six N and one O", "r²SCAN": 0.36, "LAK": 0.35, "PBEsol": 0.37}, {"member": "interstitial O, 1.2 Å outside the electrode's outer plane at interface 1: Ti127, bonded to the added O, with bonds to three N and three O", "note": "With the defect, O361 lies 2.9 Å from its own site in the clean stack; the added O375 has taken the site of O361; 9 bonds beyond the defect's own atoms have formed or broken, so the changes include a rearrangement of the stack.", "r²SCAN": 0.01, "LAK": 0.02, "PBEsol": 0.01}, {"member": "interstitial O, 1.5 Å into the orthorhombic Hf₀.₅Zr₀.₅O₂ from the electrode's outer plane at interface 2: Ti18, bonded to the added O, with bonds to three N and three O", "note": "With the defect, O371 lies 1.8 Å from its own site in the clean stack; the added O375 has taken the site of O371; 5 bonds beyond the defect's own atoms have formed or broken, so the changes include a rearrangement of the stack.", "r²SCAN": 0.08, "LAK": 0.08, "PBEsol": 0.06}], "agreement": {"margin": 0.1, "all methods": {"on_each_member's_sign": {"agree": 1, "disagree": 0, "too_close_to_tell": 2}, "on_each_pair's_order": {"agree": 2, "disagree": 0, "too_close_to_tell": 1}}, "LAK against r²SCAN": {"on_each_member's_sign": {"agree": 1, "disagree": 0, "too_close_to_tell": 2}, "on_each_pair's_order": {"agree": 2, "disagree": 0, "too_close_to_tell": 1}, "mean_difference": 0.0, "mean_absolute_difference_as_percent_of_the_mean_size": 4.4, "mean_absolute_difference_in_changes_between_members_as_percent_of_their_mean_size": 5.7}, "PBEsol against r²SCAN": {"on_each_member's_sign": {"agree": 1, "disagree": 0, "too_close_to_tell": 2}, "on_each_pair's_order": {"agree": 2, "disagree": 0, "too_close_to_tell": 1}, "mean_difference": -0.00333, "mean_absolute_difference_as_percent_of_the_mean_size": 6.7, "mean_absolute_difference_in_changes_between_members_as_percent_of_their_mean_size": 8.6}}}]}